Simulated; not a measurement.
{"formula": "Gd5Ga3", "space_group": "P4/ncc", "property": "optical response and colour of a metal", "method": {"name": "r²SCAN", "program": "dft", "known_error": "In our tests on 21 metals, its reflectance near 633 nm missed the measured one by 4 percentage points in the median, but by 19 to 28 in copper, TiN and AuAl₂, and in an earlier test by 38 in VN."}, "notes": ["The spectrum is that of independent particles, without local fields or spin–orbit coupling. The free electrons' damping isn't calculated, but taken as 0.1 eV. The transitions between bands are smeared by 0.1 eV, and their lifetimes, which would smooth peaks and dips, are left out.", "A reflectance is a flat surface's at normal incidence, and the colour is that of its mirror reflection in daylight. They and ε are means over polarisations. The film is free-standing and has that mean ε, and the sunlight is AM1.5G. The sphere is far smaller than the wavelength, and a value for a range is a mean over photon energy.", "These are the figures of the magnetic order that is given, and can change much with that order. The plasma energy and colour can be far off if the moments are false. r²SCAN misplaces the f levels of Gd, so the transitions from or to them are unreliable.", "The lowest plasmon is taken as the first energy at which ε₁ rises through zero with an ε₂ under 2, or under 5 if that zero is sharp. The strongest peak of energy loss can lie far higher. Over 8 eV ε₁ often grazes zero, so the plasmon can be many eV wide, and another zero could have counted. Its energy hasn't been tested against measurement.", "The remaining notes are on the crystal's structure and ground state.", "r²SCAN can choose the wrong magnetic order in a metal."], "structure": {"origin_choice": 2, "cell": {"a": 7.618, "c": 14.56}, "sites": [["Gd", "4c", 0.25, 0.25, 0.2293], ["Gd", "16g", 0.0667, 0.5941, 0.1003], ["Ga", "4c", 0.25, 0.25, 0.011], ["Ga", "8f", 0.1312, 0.8688, 0.25]], "relaxed_in": "r²SCAN", "starting_structure": "a measured one from the Crystallography Open Database"}, "values": {"unscreened_plasma_energy_of_free_electrons_eV": 0.98, "least_unscreened_plasma_energy_over_polarisations_eV": 0.64, "polarisation_of_plasmon_and_onset": "across c", "lowest_plasmon_eV": 13.25, "interband_onset_eV": null, "reflectance_percent": {"450 nm": 44, "550 nm": 49, "633 nm": 52, "650 nm": 54}, "permittivity_at_633_nm": {"ε1": -2.4, "ε2": 15}, "interband_ε2": {"0.5 eV": 49, "0.75 eV": 44, "1 eV": 39, "1.25 eV": 32, "1.5 eV": 25, "2 eV": 14, "3 eV": 9.7, "5 eV": 7.3}, "plasmonic_quality_−ε1/ε2_at_633_nm": 0.16, "colour_CIELAB": {"L*": 75, "a*": 1, "b*": 5, "C*": 5}, "sunlight_absorbed_by_an_opaque_piece_percent": 46, "daylight_through_a_10_nm_film_percent": 33, "width_of_hyperbolic_range_eV": 0.0, "absorption_of_a_small_sphere_in_water_um2_per_um3": {"400 to 700 nm": 21, "700 to 1350 nm": 5.3}, "mean_interband_ε2_from_800_to_2500_nm": 38}, "ground_state": {"method": "r²SCAN", "program": "dft", "energy_above_hull_meV_per_atom": 1, "magnetic_order": "antiferromagnetic"}, "notes_on_the_results": {"notes": ["The free electrons' plasma energy is 0.98 eV (1.1 across c and 0.6 along c). The plasmon is given for light polarised across c, where the crystal conducts best. That polarisation's ε₁ first rises through zero at 3.39 eV, but with an ε₂ of 7.6 that is too damped to count as a plasmon. The lowest zero that is sharp, or has little loss, is the plasmon at 13.25 eV.", "For light polarised across c, the ε₂ of the transitions between bands is already over 1 at 0.3 eV, the lowest energy that is looked at, so no onset is given. A clear window, in which it stays under 1 just above the plasmon, is looked for only where the plasmon lies under 5 eV.", "At 633 nm, by axis, ε is −3.7 + 15i across c and 0.24 + 15i along c. Depending on the polarisation, it reflects 54% across c and 49% along c, a contrast of 5 points.", "The absorption of a small sphere of it in water has no strong, clear peak between 0.5 and 5 eV, but rises to 61 μm² per μm³ by 5 eV. The sphere's plasmon needs ε₁ near −3.5 and a small ε₂.", "From 1.95 eV to 2.72 eV, ε₁ is negative for one polarisation and positive for another, and that is the widest of several such stretches. But to count as hyperbolic it has to be larger in size than ε₂ in both, and no such range is 0.05 eV wide. Within that stretch it comes nearest at 2.08 eV, where ε is −2.7 + 13i across c and 1.2 + 15i along c."]}, "run_times": {"this_property": ["r²SCAN single point with independent-particle optics (32 atoms, 128 k-points, 730 bands, k·p interpolation between the k-points, spin-polarised): 18 min on 16 vCPUs (Intel Xeon)."]}}